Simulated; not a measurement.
{"formula": "Sc3OsC4", "space_group": "Immm", "property": "Bader charges", "method": {"name": "r²SCAN, with Bader's analysis of the density", "program": "our DFT code", "known_error": "In our tests on over 100 crystals, our DFT code's and VASP's mean charges of an element differed by 0.01 e in the median, and by about 0.3 e at most, in perchlorates, where our DFT code's match a calculation with all the electrons."}, "notes": ["A Bader charge is not an oxidation state: in a salt it's usually smaller, and in an alloy it also counts how the atoms share the space.", "Our own script averages the atoms' charges, and gives any maximum of the density on a bond between two like atoms of a non-metal or metalloid to those atoms.", "Electrons between the atoms, as in an electride, count as an atom's unless the density has a maximum there.", "The values leave out spin–orbit coupling."], "structure": {"cell": {"a": 3.34, "b": 4.473, "c": 12.345}, "sites": [["Sc", "2a", 0, 0, 0], ["Sc", "4j", 0.5, 0, 0.3092], ["Os", "2c", 0.5, 0.5, 0], ["C", "8l", 0, 0.3392, 0.3717]], "relaxed_in": "r²SCAN", "starting_structure": "a measured one from the Crystallography Open Database"}, "values": {"mean_charges_e": {"Sc": 1.68, "Os": -0.15, "C": -1.22}, "mean_basin_volumes_Å3": {"Sc": 9.3, "Os": 17.2, "C": 11.7}}, "ground_state": {"method": "r²SCAN", "program": "our DFT code", "energy_above_hull_meV_per_atom": 2, "magnetic_order": "none"}, "run_times": {"this_property": ["Our DFT code, r²SCAN single point with Bader charges (8 atoms, 960 k-points): 20 s on 4 vCPUs (AMD EPYC)."]}}